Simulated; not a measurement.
{"formula": "Na3Ag3P2", "space_group": "R-3m", "property": "effective masses", "method": {"name": "r²SCAN without spin–orbit coupling or phonons, as the bare bands' conductivity masses, averaged over each edge's carriers at 300 K", "program": "The DFT code and BoltzTraP2 26.3.1", "known_error": "In our tests against HSE06 with spin–orbit coupling, r²SCAN's mean masses were 8% off for the electrons of 12 semiconductors and 13% off for the holes of nine, which were mostly too light."}, "notes": ["A carrier's mass is the harmonic mean over directions.", "The distance to the next band is the least at one k-point, among the states within 0.1 eV of the edge.", "Spin–orbit coupling splits a degenerate valence top, and can make the holes' density-of-states mass lighter.", "Coordinates of k are in the reciprocal axes of the conventional cell."], "values": {"electron_mass_mₑ": 0.22, "electron_masses_by_direction_mₑ": {"in the ab plane": 0.16, "along c": 1.3}, "electron_density_of_states_mass_mₑ": 0.37, "effective_density_of_conduction_states_at_300_K_per_cm3": 5.6e+18, "conduction_bottom_at": "Γ", "distance_to_the_next_conduction_band_eV": 0.92, "hole_mass_mₑ": 0.56, "hole_masses_by_direction_mₑ": {"in the ab plane": 0.43, "along c": 1.5}, "hole_density_of_states_mass_mₑ": 1.3, "effective_density_of_valence_states_at_300_K_per_cm3": 3.5e+19, "valence_top_at": "zone-boundary point k = (0, 0, 1.5)", "distance_to_the_next_valence_band_eV": 0.0}, "structure": {"cell": {"a": 5.594, "c": 19.662}, "sites": [["Na", "3a", 0, 0, 0], ["Na", "6c", 0, 0, 0.4051], ["Ag", "9d", 0.5, 0, 0.5], ["P", "6c", 0, 0, 0.2609]], "relaxed_in": "r²SCAN", "starting_structure": "a calculated one, made by putting other elements into a structure from the Materials Project or the Crystallography Open Database and relaxing it with the learned potential PET-OMat"}, "ground_state": {"method": "r²SCAN", "program": "dft", "energy_above_hull_meV_per_atom": 31, "magnetic_order": "none"}, "notes_on_the_results": {"notes": ["Two bands meet at the valence top, to within 5 meV.", "The remaining notes are on the crystal's structure and ground state.", "At its size, the gap in r²SCAN is typically 20 to 40% too narrow, by our tests, and can be under half the real one."]}, "run_times": {"this_property": ["r²SCAN single point with band energies (8 atoms, 196 k-points, bands at 40 k-points): 16 s on 4 vCPUs (Intel Xeon).", "r²SCAN single point with band energies, 5 runs (8 atoms, 196 k-points): from 11 s (bands at 249 k-points) to 18 s (bands at 250 k-points) on 16 vCPUs (Intel Xeon), summing to 69 s.", "BoltzTraP2, band interpolation and Boltzmann transport (8 atoms, 3 bands, 702 irreducible k-points): 18 s on 4 vCPUs (AMD EPYC).", "Together these used 21 vCPU-minutes."]}}